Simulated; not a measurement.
{"material": "amorphous Hf₅₄Ti₂₂Ta₁₃Zr₁₁ oxide", "nominal_atomic_percent": {"Hf": 17.62, "O": 67.37, "Ta": 4.24, "Ti": 7.18, "Zr": 3.59}, "how_its_cells_were_made": "The learned potential PET-MAD-S 1.6 cooled 6 melts of about 101 atoms (starting temperature 4100 to 4400 K) at 90 to 97 K/ps, with its pressure corrected to DFT's, to 45% of their starting temperature, and then to 300 K in a few ps. VASP, in r²SCAN+rVV10 without spin, then relaxed each glass's atoms and volume at 0 K. Springs kept the hot anions from pairing. So fast a quench leaves more disorder than a real glass has, and the composition may really crystallise or unmix.", "cell": "Number 5 of 6. One cell's values scatter about the glass's.", "atoms_in_the_cell": {"Hf": 17, "O": 69, "Ta": 6, "Ti": 7, "Zr": 3}, "structure": {"method": "A learned potential's quench, last relaxed in r²SCAN+rVV10 by our DFT code.", "cubic_cell_side_angstrom": 10.701, "positions_angstrom": {"Hf": [[0.54, 7.72, 3.14], [5.61, 6.62, 9.59], [5.39, 8.99, 1.91], [7.76, 1.1, 7.5], [2.14, 0.18, 3.0], [0.0, 5.54, 6.28], [1.1, 2.6, 0.32], [4.28, 1.29, 0.81], [2.02, 0.17, 8.22], [9.85, 0.02, 9.9], [3.36, 6.09, 2.09], [5.21, 3.41, 3.81], [3.6, 4.96, 6.03], [7.98, 8.52, 4.23], [2.35, 5.29, 8.88], [9.67, 0.21, 2.54], [8.43, 8.01, 8.08]], "O": [[8.57, 4.72, 8.59], [5.96, 0.48, 8.45], [7.17, 3.32, 4.59], [0.54, 4.41, 8.01], [6.26, 4.78, 2.62], [1.08, 9.94, 9.89], [2.21, 2.34, 3.76], [0.44, 3.32, 2.11], [10.14, 1.27, 0.87], [5.06, 2.79, 10.23], [6.48, 2.91, 7.63], [3.35, 3.8, 7.82], [5.96, 8.46, 8.3], [1.51, 6.97, 9.6], [7.39, 2.8, 0.97], [3.88, 6.92, 5.47], [9.24, 7.03, 3.58], [8.79, 9.91, 0.85], [10.29, 4.56, 4.42], [1.75, 3.98, 5.58], [2.29, 1.28, 1.27], [8.9, 2.82, 6.99], [2.13, 7.68, 1.42], [5.66, 5.11, 6.11], [8.72, 1.66, 9.25], [7.59, 7.45, 10.0], [1.3, 9.42, 6.76], [3.48, 1.09, 7.09], [6.95, 6.38, 7.75], [7.58, 8.54, 6.21], [5.63, 10.55, 0.37], [6.71, 5.04, 10.15], [3.58, 0.86, 9.61], [6.82, 6.82, 4.49], [10.02, 3.63, 10.54], [9.88, 7.04, 7.32], [5.76, 1.37, 3.69], [3.99, 10.43, 2.3], [2.21, 4.11, 10.47], [8.56, 5.25, 5.93], [4.48, 5.55, 0.49], [0.81, 7.05, 5.09], [8.9, 2.05, 3.08], [5.85, 9.29, 4.0], [3.32, 9.3, 8.58], [0.64, 1.63, 9.18], [9.99, 9.22, 4.41], [8.81, 4.84, 2.04], [3.2, 0.44, 4.75], [4.17, 6.16, 8.34], [4.35, 9.14, 6.17], [7.92, 10.47, 3.4], [2.15, 8.82, 4.12], [9.8, 8.5, 9.8], [4.95, 8.24, 10.68], [1.02, 1.21, 6.53], [4.48, 7.48, 2.67], [7.3, 8.15, 2.04], [6.45, 0.67, 5.92], [8.8, 10.1, 8.14], [4.57, 2.95, 1.94], [4.22, 2.96, 5.56], [0.64, 9.68, 2.14], [2.0, 6.24, 6.95], [1.44, 5.79, 2.9], [3.67, 4.84, 3.79], [0.36, 0.73, 4.03], [10.33, 7.31, 1.23], [8.92, 0.69, 5.71]], "Ta": [[2.31, 8.03, 5.86], [4.97, 10.53, 5.08], [8.66, 8.0, 0.7], [4.97, 9.74, 9.3], [9.75, 3.3, 8.63], [5.96, 4.04, 0.79]], "Ti": [[7.39, 4.54, 7.12], [7.54, 1.48, 4.3], [10.57, 10.66, 5.59], [1.01, 8.17, 0.01], [1.15, 4.08, 3.62], [2.47, 2.14, 5.6], [9.11, 3.21, 1.49]], "Zr": [[8.09, 5.27, 3.88], [4.68, 2.3, 8.26], [5.81, 7.28, 6.23]]}}, "density": {"method": "The volume that VASP's r²SCAN+rVV10 gave after the learned potential's quench.", "known_error": "It was 4% from the measured density (root mean square) in 45 oxide glasses and dense films.", "g_per_cm3": 7.9}, "thermal_conductivity": {"method": "Calculated by the harmonic theory of Allen and Feldman, in r²SCAN+rVV10 without spin, by our plane-wave PAW DFT code. That relaxed the cell's atoms again at its volume, to 0.003 eV/Å, and found its force constants by perturbation theory, at 500 eV and Γ. They were interpolated to 4×4×4 wavevectors, with the long-ranged forces of the Born charges. A mode's diffusivity sums its couplings to the others by the heat flux, and we gave that sum's delta function a Gaussian's standard deviation of 1.1 meV, which is four spacings of the lower half of the modes. The modes have Bose–Einstein statistics, and the structure is frozen at every temperature. Anharmonicity, the long free paths of sound waves, any electrons' heat and a film's interfaces are left out.", "known_error": "It usually reads low, and it failed its check on films. For about 55 bulk oxide glasses at room temperature, it gave a median 0.8 of the measured value, and 0.65 to 1.1 for eight in ten. About a quarter of those were measured as diffusivities, which we multiplied by our own heat capacities. For 19 oxide and nitride films the median was 0.8 too, but that range was 0.5 to 1.6, and it predicted the changes between one laboratory's films no better than assuming none. In–Zn and In–Ga–Zn oxides read 0.45 to 0.75, and no oxide of Hf or Zr could be checked. Other temperatures are nearly unchecked, and the cold values can be much lower still, as Si₃N₄'s was at 100 K.", "at_300_k_w_per_m_k": 0.86, "along_x_y_and_z_at_300_k_w_per_m_k": [0.858, 0.863, 0.859], "by_temperature_w_per_m_k": {"100 K": 0.397, "150 K": 0.562, "200 K": 0.692, "250 K": 0.789, "300 K": 0.86, "400 K": 0.95, "500 K": 1.0, "600 K": 1.03}}, "dielectric_response": {"method": "Perturbation theory in r²SCAN+rVV10 by our DFT code, on a shifted 2×2×2 mesh, with the ions' part from the harmonic modes at Γ. One soft mode can dominate that part in a cell.", "known_error": "These weren't themselves checked against measurements. In 356 oxide cells both constants were a median 2% above those of a method in VASP, whose static constant erred by about 25% against measured oxides. That one was 1.6 to 1.8 times too high for five of nine films with much La or Zr, and only 0.4 to 0.6 of the four highest measured constants, those of Nb₂O₅, SrTa₂O₆, LaLuO₃ and a bismuth borate.", "electronic_dielectric_constant": 4.74, "static_dielectric_constant": 22.4, "mean_born_charges_e": {"Hf": 5.17, "O": -2.51, "Ta": 5.8, "Ti": 4.91, "Zr": 5.44}}, "run_times": ["r²SCAN+rVV10 relaxation, perturbation theory with a field and Allen–Feldman sums in our DFT code (102 atoms): 755 s on 16 vCPUs (AMD EPYC)."]}